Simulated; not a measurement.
{"series": "SiI* + H* → HI* + Si* on tetragonal MoSi₂(112)", "what_changes": "the layer that covers the face", "about": "These values are gathered from the members' own records, and the series may have further members that aren't given here. A pair of members is compared in the methods that have both. The methods disagree on it if two put it in opposite orders, each by more than any stated margin, and it's otherwise too close to tell if one is within that margin. Signs are counted likewise. A percentage is null where the mean size is within the margin. Agreement between methods doesn't show that they're right.", "quantities": [{"quantity": "the top above the reactants, in eV", "methods_and_checks": ["Plane-wave PAW DFT. rev-vdW-DF2 made the structures and vibrations, from starts that learned potentials proposed, and r²SCAN+rVV10, optB88-vdW and RPBE are single points on those structures. optB88-vdW is close kin to rev-vdW-DF2, so their agreement shows little. RPBE has no dispersion, so it binds large fragments too weakly, to the slab and to each other. A star marks what is adsorbed. Energies are electronic, with no zero-point energy unless they say so. PET-MAD ran with D3 dispersion. A covered cell keeps its whole layer, and no barrier to getting through that is counted. Against 15 barriers of small molecules on Ru, Rh, Ir and NiAl, derived from measurements (three are those of functionals that match molecular beams, one of them RPBE), the mean absolute error was 0.41 eV (46% of the mean size) in rev-vdW-DF2, 0.50 (55%) in r²SCAN+rVV10, 0.35 (39%) in optB88-vdW and 0.16 (18%) in RPBE. On average rev-vdW-DF2 put the 7 from the gas 0.56 eV (77%) too low, the 5 splittings on the surface 0.29 eV (31%) too low and the 3 recombinations 0.28 eV (22%) too high. In rev-vdW-DF2, 29 differences between them of over 0.2 eV (0.87 on average) were 58% off, and 86% had the right sign. So rev-vdW-DF2 missed our pass mark (0.2 eV and 25%, with differences under 50% off and 85% right in sign). RPBE met it. Trends between faces are barely tested. No measured case had a halogen, a precursor or a large ligand, or was on Mo or a silicide. That check is of clean faces. Among spectators only two values were checked, water's binding among O on Ru and CO's barrier to burning among O on Rh (with 0.44 of a layer, against the measured 0.5), and the mean absolute error was 0.18 eV (20% of the mean size) in rev-vdW-DF2, 0.33 (37%) in r²SCAN+rVV10, 0.18 (21%) in optB88-vdW and 0.27 (30%) in RPBE. These are too few for a pass."], "members": [{"member": "none", "note": "On the lowest proposed path DFT couldn't converge this step's saddle, so the barrier is only an estimate, which may be too high or too low.", "rev-vdW-DF2": 1.25, "r²SCAN+rVV10": 1.49, "optB88-vdW": 1.3, "RPBE": 1.4}, {"member": "Si*, 9 in the cell, or 7.3 a nm²", "note": "On the lowest proposed path DFT couldn't converge this step's saddle, so the barrier is only an estimate, which may be too high or too low. Its own record lists doubts.", "r²SCAN+rVV10": 2.41, "optB88-vdW": 2.53, "RPBE": 2.58}]}]}